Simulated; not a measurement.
{"formula": "B6H10", "space_group": "Cmc2_1", "property": "spin–orbit splittings at the band edges", "method": {"name": "r²SCAN with spin–orbit coupling", "program": "dft", "known_error": "In our tests on 11 semiconductors with no atom heavier than tellurium, r²SCAN's split-off energies were typically 5% under the measured ones (in Carrier and Wei, arXiv:cond-mat/0403409), while its gaps are usually too narrow, and its spin splittings have had only one test against measurement (Sakano et al., arXiv:1205.3005)."}, "notes": ["The bands, and so the gap, were made self-consistent with spin–orbit coupling, with no atom moved.", "Coordinates of k are in the reciprocal axes of the conventional cell.", "The remaining notes are on the crystal's structure and ground state.", "A real form can lie above another if it is made at high pressure or temperature. DFT can also misrank two forms, as r²SCAN puts rutile above anatase, and hcp Co above bcc.", "In a crystal of molecules, the gap in r²SCAN+rVV10 was typically 35 to 45% narrower than by G₀W₀ in our tests."], "values": {"r²SCAN_gap_without_the_coupling_eV": 4.02, "r²SCAN_gap_with_the_coupling_eV": 4.02, "valence_top_at": "zone-boundary point k = (0, 1, 0)", "conduction_bottom_at": "zone-boundary point k = (0, 1, 0)", "valence_spin_splitting_meV": 0, "valence_spin_splitting_coefficient_α_eV_Å": "under 0.05", "conduction_spin_splitting_meV": 0, "conduction_spin_splitting_coefficient_α_eV_Å": "under 0.05"}, "structure": {"cell": {"a": 7.489, "b": 9.012, "c": 8.327}, "sites": [["B", "4a", 0, 0.1931, 0], ["B", "4a", 0, 0.2526, 0.1992], ["B", "8b", 0.1094, 0.4302, 0.2022], ["B", "8b", 0.188, 0.2892, 0.0803], ["H", "4a", 0, 0.0699, 0.9506], ["H", "4a", 0, 0.1671, 0.3076], ["H", "8b", 0.1267, 0.2663, 0.9272], ["H", "8b", 0.1653, 0.2601, 0.5777], ["H", "8b", 0.1795, 0.4357, 0.0558], ["H", "8b", 0.2153, 0.4769, 0.2954]], "relaxed_in": "r²SCAN+rVV10", "starting_structure": "a calculated one from the Materials Project"}, "ground_state": {"method": "r²SCAN+rVV10", "program": "dft", "energy_above_hull_meV_per_atom": 47, "magnetic_order": "none"}, "notes_on_the_results": {"notes": ["Without the coupling, neither edge is a threefold level that lies clear of the other bands, so no split-off energy is given.", "Spins at the valence edge: the band's two branches lie within 1 meV of each other. Near the zone-boundary point k = (0, 1, 0) they have no splitting that is linear in k, or one with a coefficient under 0.05 eV Å.", "Spins at the conduction edge: the band's two branches lie within 1 meV of each other. Near the zone-boundary point k = (0, 1, 0) they have no splitting that is linear in k, or one with a coefficient under 0.05 eV Å.", "The remaining notes are on the crystal's structure and ground state.", "Another structure of this formula, one from the Materials Project in space group P2_1/c, made of separate B₉H₁₅ molecules, lies 29 meV per atom below the crystal."]}, "run_times": {"this_property": ["r²SCAN single point (32 atoms, 32 k-points): 10 s on 4 vCPUs (AMD EPYC).", "r²SCAN single point (32 atoms, 144 k-points): 9 s on 16 vCPUs (AMD EPYC).", "r²SCAN single point with band energies (32 atoms, 32 k-points, bands at 53 k-points): 9 s on 16 vCPUs (AMD EPYC).", "r²SCAN single point with band energies (32 atoms, 32 k-points, bands at 4 k-points): 11 s on 4 vCPUs (AMD EPYC).", "r²SCAN+SOC single point with band energies (32 atoms, 32 k-points, with a search for the band edges over many further k-points): 34 s on 16 vCPUs (AMD EPYC).", "Together these used 15 vCPU-minutes."]}}